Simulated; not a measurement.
{"material": "amorphous Ti₄₅Zn₃₁Ba₁₅Ta₉ oxide", "nominal_atomic_percent": {"Ba": 5.8, "O": 61.32, "Ta": 3.48, "Ti": 17.41, "Zn": 11.99}, "how_its_cells_were_made": "The learned potential PET-MAD-S 1.6 cooled 6 melts of about 100 atoms (starting temperature 3100 to 3700 K) at 69 to 81 K/ps, with its pressure corrected to DFT's, to 45% of their starting temperature, and then to 300 K in a few ps. VASP, in r²SCAN+rVV10 without spin, then relaxed each glass's atoms and volume at 0 K. Springs kept the hot anions from pairing. So fast a quench leaves more disorder than a real glass has, and the composition may really crystallise or unmix.", "cell": "Number 6 of 6. One cell's values scatter about the glass's.", "atoms_in_the_cell": {"Ba": 6, "O": 62, "Ta": 4, "Ti": 17, "Zn": 12}, "structure": {"method": "A learned potential's quench, last relaxed in r²SCAN+rVV10 by our DFT code.", "cubic_cell_side_angstrom": 10.924, "positions_angstrom": {"Ba": [[3.42, 8.16, 4.21], [3.2, 9.58, 8.17], [7.22, 5.34, 9.29], [4.17, 0.24, 0.97], [9.94, 3.51, 3.75], [8.05, 8.88, 9.56]], "O": [[6.41, 1.52, 2.22], [0.21, 9.42, 3.56], [9.64, 10.58, 0.79], [8.63, 4.39, 6.86], [3.03, 1.72, 6.68], [3.19, 2.78, 1.19], [8.06, 7.97, 1.31], [3.56, 4.44, 6.74], [7.53, 6.25, 2.97], [6.27, 5.17, 5.88], [1.41, 6.04, 0.05], [9.67, 0.09, 5.71], [7.4, 7.21, 7.44], [0.45, 1.54, 2.76], [10.51, 4.52, 9.54], [4.25, 5.75, 9.46], [3.51, 8.51, 10.81], [9.88, 10.6, 8.94], [8.4, 8.74, 3.93], [0.13, 1.88, 10.67], [1.79, 6.54, 8.23], [7.54, 1.18, 7.53], [4.17, 5.23, 1.11], [4.0, 2.39, 3.83], [0.05, 2.08, 7.66], [6.74, 9.91, 2.06], [4.39, 7.35, 7.03], [10.26, 6.81, 5.41], [7.1, 0.45, 10.54], [10.32, 6.31, 2.51], [5.76, 9.52, 7.85], [1.98, 4.52, 2.99], [7.54, 3.06, 4.59], [7.34, 9.66, 6.18], [10.21, 6.9, 8.02], [1.83, 0.28, 9.5], [3.6, 10.61, 3.31], [8.68, 2.26, 1.21], [1.18, 8.84, 6.56], [1.95, 7.3, 2.27], [10.89, 4.06, 1.29], [5.51, 2.25, 5.94], [1.63, 0.54, 5.0], [6.68, 0.5, 4.68], [8.96, 0.36, 3.1], [6.01, 7.82, 4.68], [5.16, 7.64, 2.08], [2.0, 6.37, 5.58], [4.4, 10.52, 5.88], [3.1, 3.06, 9.05], [9.54, 6.74, 10.63], [8.47, 2.81, 9.45], [0.55, 8.67, 10.1], [1.05, 3.75, 5.37], [6.13, 7.31, 10.47], [8.21, 4.71, 0.71], [5.13, 1.08, 8.39], [5.78, 3.9, 2.84], [6.07, 3.46, 8.06], [4.02, 5.31, 4.01], [1.28, 10.38, 1.16], [5.84, 2.98, 10.6]], "Ta": [[0.25, 10.52, 10.28], [4.57, 7.03, 0.37], [6.76, 1.88, 9.26], [7.85, 0.41, 1.51]], "Ti": [[6.03, 0.12, 6.67], [6.94, 3.66, 6.32], [0.66, 7.16, 6.72], [6.14, 8.12, 6.56], [6.92, 8.1, 2.83], [0.07, 6.32, 9.67], [1.13, 5.75, 1.84], [3.9, 3.97, 2.57], [10.85, 10.82, 2.4], [9.77, 3.24, 0.07], [2.53, 4.76, 5.08], [3.5, 5.98, 7.84], [8.25, 10.4, 4.72], [8.76, 6.32, 1.45], [4.18, 2.68, 7.57], [3.41, 0.73, 4.7], [6.03, 2.2, 4.03]], "Zn": [[9.85, 3.56, 8.01], [1.32, 2.54, 1.38], [5.98, 5.66, 4.04], [4.0, 3.87, 10.54], [9.45, 0.8, 7.49], [10.12, 7.79, 3.77], [0.39, 10.09, 5.38], [6.88, 3.41, 1.32], [1.73, 8.43, 0.75], [1.41, 2.16, 9.12], [8.83, 6.32, 6.56], [1.18, 2.03, 6.13]]}}, "density": {"method": "The volume that VASP's r²SCAN+rVV10 gave after the learned potential's quench.", "known_error": "It was 4% from the measured density (root mean square) in 45 oxide glasses and dense films.", "g_per_cm3": 5.27}, "thermal_conductivity": {"method": "Calculated by the harmonic theory of Allen and Feldman, in r²SCAN+rVV10 without spin, by our plane-wave PAW DFT code. That relaxed the cell's atoms again at its volume, to 0.003 eV/Å, and found its force constants by perturbation theory, at 500 eV and Γ. They were interpolated to 4×4×4 wavevectors, with the long-ranged forces of the Born charges. A mode's diffusivity sums its couplings to the others by the heat flux, and we gave that sum's delta function a Gaussian's standard deviation of 1 meV, which is four spacings of the lower half of the modes. The modes have Bose–Einstein statistics, and the structure is frozen at every temperature. Anharmonicity, the long free paths of sound waves, any electrons' heat and a film's interfaces are left out.", "known_error": "It usually reads low, and it failed its check on films. For about 55 bulk oxide glasses at room temperature, it gave a median 0.8 of the measured value, and 0.65 to 1.1 for eight in ten. About a quarter of those were measured as diffusivities, which we multiplied by our own heat capacities. For 19 oxide and nitride films the median was 0.8 too, but that range was 0.5 to 1.6, and it predicted the changes between one laboratory's films no better than assuming none. In–Zn and In–Ga–Zn oxides read 0.45 to 0.75, and no oxide of Hf or Zr could be checked. Other temperatures are nearly unchecked, and the cold values can be much lower still, as Si₃N₄'s was at 100 K.", "at_300_k_w_per_m_k": 0.765, "along_x_y_and_z_at_300_k_w_per_m_k": [0.731, 0.754, 0.81], "by_temperature_w_per_m_k": {"100 K": 0.388, "150 K": 0.532, "200 K": 0.636, "250 K": 0.711, "300 K": 0.765, "400 K": 0.833, "500 K": 0.871, "600 K": 0.894}}, "dielectric_response": {"method": "Perturbation theory in r²SCAN+rVV10 by our DFT code, on a shifted 2×2×2 mesh, with the ions' part from the harmonic modes at Γ. One soft mode can dominate that part in a cell.", "known_error": "These weren't themselves checked against measurements. In 356 oxide cells both constants were a median 2% above those of a method in VASP, whose static constant erred by about 25% against measured oxides. That one was 1.6 to 1.8 times too high for five of nine films with much La or Zr, and only 0.4 to 0.6 of the four highest measured constants, those of Nb₂O₅, SrTa₂O₆, LaLuO₃ and a bismuth borate.", "electronic_dielectric_constant": 4.47, "static_dielectric_constant": 21.3, "mean_born_charges_e": {"Ba": 2.91, "O": -2.41, "Ta": 6.02, "Ti": 4.77, "Zn": 2.23}}, "run_times": ["r²SCAN+rVV10 relaxation, perturbation theory with a field and Allen–Feldman sums in our DFT code (101 atoms): 589 s on 16 vCPUs (AMD EPYC)."]}